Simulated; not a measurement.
{"molecule": "VHEt3", "what": "How triethylhydridovanadium ionises, takes up an electron and breaks into ions, in the gas", "formula": "C6H16V", "ligands": {"Et": "ethyl"}, "about": "Each species is calculated as one molecule in vacuum, in its lowest form found. Molecules are chosen to fill series, and some have never been made.", "series": ["The ions of MHEt3, in the gas", "The ions of VEt3X, in the gas", "The ions of VHX3, in the gas", "The ions of VH₄₋ₙEtₙ, in the gas", "Ions by the loss of H from MHEt3, in the gas", "Ions by the loss of X from VEt3X, in the gas", "Ions by the loss of H from VHX3, in the gas", "Ions by the loss of Et from MHEt3, in the gas", "Ions by the loss of Et from VEt3X, in the gas", "Ions by the loss of X from VHX3, in the gas"], "method": {"program": "PySCF 2.15.1, with density fitting. Our own code converges most of its orbitals, by direct minimisation, moves the atoms, and does some of its sums in a faster order.", "structures": "Relaxed in ωB97X-D3(BJ) and def2-TZVP (def2-SVP on C and H past 12 atoms), with core potentials beyond Kr, and with diffuse s and p functions for an anion. Differences of its forces gave the harmonic vibrations. Hirshfeld's charges and spins rest on spherical, spin-restricted Hartree–Fock atoms in their ground configurations, with fractional fillings.", "search": "A neutral's shapes, conformers and spins were searched with the learned potential OrbMol-v2, and then with DFT. Each ion was relaxed in its likely spins, first in def2-SVP, from the neutral's structure, from forms that the potential proposed and, with up to 8 atoms, from stretched and bent ones. It's the lowest form that any start reached, even if its bonds changed. Other isomers weren't searched for, and may lie lower.", "energies": "Differences of single points on those structures, with all electrons and scalar relativity (X2C), in x2c-TZVPPall with diffuse s, p and d functions (on H, x2c-TZVPall with a diffuse s). Each electronic state is the lowest found in ωB97X-D3(BJ), and the other methods start from it. Open shells are unrestricted, and so is a singlet where that was found to lower it. The main method is ωB97M-V, whose VV10 term is added after convergence, and B2GP-PLYP is a double hybrid. Each species has the spin that is lowest in ωB97M-V, unless all three other functionals put another lower. PBE0, and r²SCAN more so, tend to spread a hole or an extra electron too widely, which makes such ions too stable. An anion counts only if it holds its electron, in ωB97M-V and at its own structure, since the energy of one that doesn't depends on the basis.", "CCSD(T)": "On BHandHLYP's determinant of the same state, in x2c-QZVPPall with diffuse s to f functions (on H, x2c-TZVPPall with diffuse s and p). The empty orbitals are cut to the natural ones with fillings over about 10⁻⁴, and MP2 adds the rest. The valence is correlated, with the outer core of groups 1 to 12 and the filled d shell of groups 13 and 14. It isn't extrapolated to a complete basis.", "shared_terms": "Every method's value includes the same spin–orbit shift, from two-component X2C with Boettger's screening, in a split-valence basis, with 30% exact and 70% non-collinear Slater exchange, whose spin part is scaled where a transition metal's spin would otherwise change. In tests that scaling itself lowered a state by up to 0.14 eV (2% of an ionisation energy), and which states had it isn't recorded. The shift can also miss much of a degenerate level's lowering, which matters most in small radicals of heavy metals. Adiabatic values and thresholds are for 0 K, with the same unscaled zero-point energies. Vertical ones have none. An affinity is positive where the anion lies below the neutral.", "neutrals_whose_search_was_refined_in_PBE0-D3(BJ)_in_dft": ["VHEt3", "VEt3", "C2H5"]}, "checks_against_measurements": ["On 24 measured vertical ionisation energies of transition metals' compounds (d⁰ and d¹⁰ halides and oxides, metallocenes and two carbonyls), ωB97M-V is off by a mean of 0.22 eV (2.3%), which passes the limit of 5% that was set beforehand, as do its trends. It had no case like this one, so this counts as unchecked.", "On 23 measured adiabatic ionisation energies of transition metals' compounds (small oxides, carbonyls, Cp compounds and three monofluorides), ωB97M-V is off by a mean of 0.22 eV (2.9%), which passes the limit of 5% that was set beforehand, as do its trends. It had no case like this one, so this counts as unchecked.", "On 36 measured adiabatic electron affinities of transition metals' compounds (mostly oxides and carbonyls, with only two halides), ωB97M-V is off by a mean of 0.20 eV (9.8%), which passes the limit of 12% that was set beforehand, as do its trends. It had no case like this one, so this counts as unchecked.", "On 14 measured vertical detachment energies (two thirds of them of metal halides' closed-shell anions), ωB97M-V is off by a mean of 0.13 eV (2.7%), but that is too few to judge. It gave no value for 1 more. Its mean signed error is -2.0%, and its largest is 0.22 eV. Its differences between related molecules are 17% off, and 5 of the 5 that are clearly not zero have the right sign. The other methods' mean errors are PBE0-D3(BJ) 11.1% on 14, r²SCAN-D4 15.0% on 14, B2GP-PLYP-D3(BJ) 5.4% on 14, CCSD(T) 1.2% on 14.", "On 16 measured thresholds of dissociative ionisation (of halomethanes, three hydrides and three carbonyls), ωB97M-V is off by a mean of 0.25 eV (2.1%), which passes the limit of 3% that was set beforehand, as do its trends. It had no case like this one, so this counts as unchecked.", "Vertical affinities and the other thresholds have no check of their own."], "check_of_the_search": "120 of these molecules, of up to 25 atoms, were drawn at random and calculated again from other starts, with twice the search. Of 63 main-group ones, 59 kept their ionisation energies and adiabatic affinity within 0.05 eV (about 0.5% of an ionisation energy), and in 1 a value changed by over 0.2 eV or only one search found the ion. Of 57 with a transition metal, 54 kept their ionisation energies and adiabatic affinity within 0.05 eV (about 0.5% of an ionisation energy), and in none a value changed by over 0.2 eV or only one search found the ion.", "check_in_a_second_code": "Psi4 1.11 repeated ωB97M-V's single points for 56 small molecules drawn at random, from its own first guess and with no search for the electronic state. Of 99 adiabatic ionisation energies and affinities, 88 agree within 0.02 eV (about 0.2% of an ionisation energy, or 1% of an affinity), and 9 differ by over 0.1 eV. In 8 of those Psi4's total energies are the higher, as they would be if it stopped in a higher state. The median difference is 0.3 meV. ", "doubts": ["Some of these results are doubtful; see the notes after them."], "ionisation": {"vertical_ionisation_energy": {"eV": {"ωB97M-V": 7.34, "PBE0-D3(BJ)": 7.24, "r²SCAN-D4": 6.96, "B2GP-PLYP-D3(BJ)": 6.89, "CCSD(T)": 7.11}, "agreement": "They agree on its sign, and span 0.45 eV (6% of ωB97M-V's).", "of_which_eV": {"spin–orbit": 0.0}}, "adiabatic_ionisation_energy": {"the_ion_is": "rearranged", "eV": {"ωB97M-V": 5.55, "PBE0-D3(BJ)": 5.49, "r²SCAN-D4": 5.74, "B2GP-PLYP-D3(BJ)": 5.68, "CCSD(T)": 5.68}, "agreement": "They agree on its sign, and span 0.25 eV (5% of ωB97M-V's).", "of_which_eV": {"zero-point": 0.22, "spin–orbit": 0.0}}, "the_ion's_relaxation_from_the_neutral's_structure_in_ωB97M-V_eV": -2.01, "the_orbital_that_is_emptied_in_ωB97M-V": {"percent_on": {"V 3d": 94}, "rms_radius_Å": 1.1, "without_that_electron_it_is_a": "singlet"}, "notes": ["VHEt3⁺ has 3 new V–C contacts at a bonding distance (2.27, 2.34, 2.36 Å), 3 new V–H contacts at a bonding distance (1.91, 1.94, 2.11 Å) and 1 new C–H contact at a bonding distance (1.12 Å).", "A spectrum is unlikely to show the adiabatic value, since that form is so unlike the neutral, and a barrier may lie between them.", "In the search's def2-SVP, the lowest form with the neutral's bonds is a singlet 2.1 eV higher, which may not be a minimum."]}, "attachment": {"vertical_electron_affinity": {"eV": {"ωB97M-V": 1.12, "PBE0-D3(BJ)": 0.99, "r²SCAN-D4": 0.82, "B2GP-PLYP-D3(BJ)": 0.85, "CCSD(T)": 0.98}, "agreement": "They agree on its sign, and span 0.30 eV (27% of ωB97M-V's).", "of_which_eV": {"spin–orbit": 0.0}}, "adiabatic_electron_affinity": {"eV": {"ωB97M-V": 1.74, "PBE0-D3(BJ)": 1.58, "r²SCAN-D4": 1.38, "B2GP-PLYP-D3(BJ)": 1.46, "CCSD(T)": 1.56}, "agreement": "They agree on its sign, and span 0.36 eV (21% of ωB97M-V's).", "of_which_eV": {"zero-point": 0.08, "spin–orbit": 0.0}}, "anion's_vertical_detachment_energy": {"eV": {"ωB97M-V": 2.1, "PBE0-D3(BJ)": 1.91, "r²SCAN-D4": 1.7, "B2GP-PLYP-D3(BJ)": 1.88, "CCSD(T)": 1.91}, "agreement": "They agree on its sign, and span 0.40 eV (19% of ωB97M-V's).", "of_which_eV": {"spin–orbit": 0.0}}, "the_ion's_relaxation_from_the_neutral's_structure_in_ωB97M-V_eV": -0.54, "the_extra_electron's_orbital_in_the_relaxed_anion_in_ωB97M-V": {"percent_on": {"V 3d": 96}, "rms_radius_Å": 1.0, "without_that_electron_it_is_a": "doublet"}}, "breaking": {"a_threshold_is": "The least energy that an electron has to bring, for two parts at rest in their lowest forms. An ion can appear later than that, since no barrier or rate of breaking is calculated, and attachment happens only at the molecule's resonances, which aren't calculated either. A negative threshold means that the step gives out energy. To break a bond into neutrals or an ion pair, an electron usually has to excite the molecule first, which can take several eV more than the energy given. Only the breaks that are listed were calculated, and another, such as one within a ligand or the loss of H2 or HX, may need less.", "breaks": [{"parts": [{"species": "VEt3", "name": "triethylvanadium", "spins": {"VEt3": "triplet", "VEt3⁺": "doublet", "VEt3⁻": "quartet"}, "in_ωB97M-V_eV": {"adiabatic ionisation energy, to VEt3⁺ (rearranged)": 6.35, "adiabatic electron affinity, to VEt3⁻ (rearranged)": 0.86}, "notes": ["VEt3 has 2 further V–H contacts at a bonding distance (2.01, 2.02 Å).", "VEt3⁺ has 1 new V–C contact at a bonding distance (2.33 Å) and 1 new V–H contact at a bonding distance (1.92 Å).", "In the search's def2-SVP, the lowest form with the neutral's bonds is a quartet 1.2 eV higher, which may not be a minimum.", "VEt3⁻ has 2 stretched or broken V–H bonds (3.26, 3.27 Å)."]}, {"species": "H", "name": "hydrogen atom", "spins": {"H": "doublet", "H⁺": "singlet", "H⁻": "singlet"}, "in_ωB97M-V_eV": {"adiabatic ionisation energy": 13.45, "adiabatic electron affinity": 0.76}}], "thresholds": [{"bond dissociation energy at 0 K": "VHEt3 → VEt3 + H", "eV": {"ωB97M-V": 2.11, "PBE0-D3(BJ)": 2.06, "r²SCAN-D4": 2.28, "B2GP-PLYP-D3(BJ)": 2.26, "CCSD(T)": 2.26}, "agreement": "They agree on its sign, and span 0.22 eV (10% of ωB97M-V's).", "of_which_eV": {"zero-point": -0.19, "spin–orbit": 0.0}}, {"dissociative ionisation": "e⁻ + VHEt3 → VEt3⁺ (rearranged) + H + 2 e⁻", "eV": {"ωB97M-V": 8.46, "PBE0-D3(BJ)": 8.28, "r²SCAN-D4": 8.33, "B2GP-PLYP-D3(BJ)": 8.37, "CCSD(T)": 8.4}, "agreement": "They agree on its sign, and span 0.18 eV (2% of ωB97M-V's).", "of_which_eV": {"zero-point": -0.13, "spin–orbit": 0.0}, "dissociation_energy_of_VHEt3⁺_into_these_in_ωB97M-V_eV": 2.91}, {"dissociative ionisation": "e⁻ + VHEt3 → VEt3 + H⁺ + 2 e⁻", "eV": {"ωB97M-V": 15.56, "PBE0-D3(BJ)": 15.69, "r²SCAN-D4": 15.89, "B2GP-PLYP-D3(BJ)": 15.84, "CCSD(T)": 15.87}, "agreement": "They agree on its sign, and span 0.33 eV (2% of ωB97M-V's).", "of_which_eV": {"zero-point": -0.19, "spin–orbit": 0.0}, "dissociation_energy_of_VHEt3⁺_into_these_in_ωB97M-V_eV": 10.01}, {"dissociative attachment": "e⁻ + VHEt3 → VEt3⁻ (rearranged) + H", "eV": {"ωB97M-V": 1.25, "PBE0-D3(BJ)": 1.25, "r²SCAN-D4": 1.59, "B2GP-PLYP-D3(BJ)": 1.48, "CCSD(T)": 1.49}, "agreement": "They agree on its sign, and span 0.34 eV (27% of ωB97M-V's).", "of_which_eV": {"zero-point": -0.27, "spin–orbit": 0.0}, "dissociation_energy_of_VHEt3⁻_into_these_in_ωB97M-V_eV": 2.98}, {"dissociative attachment": "e⁻ + VHEt3 → VEt3 + H⁻", "eV": {"ωB97M-V": 1.35, "PBE0-D3(BJ)": 1.47, "r²SCAN-D4": 1.6, "B2GP-PLYP-D3(BJ)": 1.75, "CCSD(T)": 1.54}, "agreement": "They agree on its sign, and span 0.40 eV (30% of ωB97M-V's).", "of_which_eV": {"zero-point": -0.19, "spin–orbit": 0.0}, "dissociation_energy_of_VHEt3⁻_into_these_in_ωB97M-V_eV": 3.08}, {"ion pair": "e⁻ + VHEt3 → VEt3⁺ (rearranged) + H⁻ + e⁻", "eV": {"ωB97M-V": 7.7, "PBE0-D3(BJ)": 7.7, "r²SCAN-D4": 7.65, "B2GP-PLYP-D3(BJ)": 7.86, "CCSD(T)": 7.68}, "agreement": "They agree on its sign, and span 0.21 eV (3% of ωB97M-V's).", "of_which_eV": {"zero-point": -0.13, "spin–orbit": 0.0}}]}, {"parts": [{"species": "VHEt2", "name": "diethylhydridovanadium", "spins": {"VHEt2": "triplet", "VHEt2⁺": "quartet", "VHEt2⁻": "quartet"}, "in_ωB97M-V_eV": {"adiabatic ionisation energy, to VHEt2⁺ (rearranged)": 6.58, "adiabatic electron affinity, to VHEt2⁻ (rearranged)": 0.95}, "notes": ["VHEt2 has 2 further V–C contacts at a bonding distance (2.40 Å) and 2 further V–H contacts at a bonding distance (2.00 Å).", "VHEt2⁺ has 1 stretched or broken C–H bond (2.85 Å) and 1 new H–H contact at a bonding distance (0.78 Å).", "In the search's def2-SVP, the lowest form with the neutral's bonds is a doublet 0.3 eV higher, which may not be a minimum.", "VHEt2⁻ has 2 stretched or broken V–H bonds (3.25 Å).", "In the search's def2-SVP, the lowest form with the neutral's bonds is a quartet 0.4 eV higher, which may not be a minimum."]}, {"species": "C2H5", "name": "ethyl radical", "spins": {"C2H5": "doublet", "C2H5⁺": "singlet", "C2H5⁻": "singlet"}, "in_ωB97M-V_eV": {"adiabatic ionisation energy": 7.99, "adiabatic electron affinity": -0.24}}], "thresholds": [{"bond dissociation energy at 0 K": "VHEt3 → VHEt2 + C2H5", "eV": {"ωB97M-V": 1.72, "PBE0-D3(BJ)": 1.72, "r²SCAN-D4": 1.8, "B2GP-PLYP-D3(BJ)": 1.95, "CCSD(T)": 1.96}, "agreement": "They agree on its sign, and span 0.24 eV (14% of ωB97M-V's).", "of_which_eV": {"zero-point": -0.15, "spin–orbit": 0.0}}, {"dissociative ionisation": "e⁻ + VHEt3 → VHEt2⁺ (rearranged) + C2H5 + 2 e⁻", "eV": {"ωB97M-V": 8.3, "PBE0-D3(BJ)": 8.35, "r²SCAN-D4": 8.53, "B2GP-PLYP-D3(BJ)": 8.49, "CCSD(T)": 8.68}, "agreement": "They agree on its sign, and span 0.38 eV (5% of ωB97M-V's).", "of_which_eV": {"zero-point": -0.15, "spin–orbit": 0.0}, "dissociation_energy_of_VHEt3⁺_into_these_in_ωB97M-V_eV": 2.76}, {"dissociative ionisation": "e⁻ + VHEt3 → VHEt2 + C2H5⁺ + 2 e⁻", "eV": {"ωB97M-V": 9.72, "PBE0-D3(BJ)": 9.89, "r²SCAN-D4": 10.09, "B2GP-PLYP-D3(BJ)": 10.03, "CCSD(T)": 10.05}, "agreement": "They agree on its sign, and span 0.37 eV (4% of ωB97M-V's).", "of_which_eV": {"zero-point": -0.12, "spin–orbit": 0.0}, "dissociation_energy_of_VHEt3⁺_into_these_in_ωB97M-V_eV": 4.17}, {"dissociative attachment": "e⁻ + VHEt3 → VHEt2⁻ (rearranged) + C2H5", "eV": {"ωB97M-V": 0.78, "PBE0-D3(BJ)": 0.85, "r²SCAN-D4": 1.06, "B2GP-PLYP-D3(BJ)": 1.1, "CCSD(T)": 1.15}, "agreement": "They agree on its sign, and span 0.37 eV (47% of ωB97M-V's).", "of_which_eV": {"zero-point": -0.23, "spin–orbit": 0.0}, "dissociation_energy_of_VHEt3⁻_into_these_in_ωB97M-V_eV": 2.51}, {"dissociative attachment": "e⁻ + VHEt3 → VHEt2 + C2H5⁻", "eV": {"ωB97M-V": 1.97, "PBE0-D3(BJ)": 2.11, "r²SCAN-D4": 2.24, "B2GP-PLYP-D3(BJ)": 2.29, "CCSD(T)": 2.19}, "agreement": "They agree on its sign, and span 0.32 eV (16% of ωB97M-V's).", "of_which_eV": {"zero-point": -0.19, "spin–orbit": 0.0}, "dissociation_energy_of_VHEt3⁻_into_these_in_ωB97M-V_eV": 3.71}, {"ion pair": "e⁻ + VHEt3 → VHEt2⁺ (rearranged) + C2H5⁻ + e⁻", "eV": {"ωB97M-V": 8.55, "PBE0-D3(BJ)": 8.74, "r²SCAN-D4": 8.97, "B2GP-PLYP-D3(BJ)": 8.83, "CCSD(T)": 8.9}, "agreement": "They agree on its sign, and span 0.42 eV (5% of ωB97M-V's).", "of_which_eV": {"zero-point": -0.19, "spin–orbit": 0.0}}]}], "notes": ["In ωB97M-V the lowest dissociative ionisation here is e⁻ + VHEt3 → VHEt2⁺ (rearranged) + C2H5 + 2 e⁻, at 8.30 eV. Another is lower in PBE0-D3(BJ), r²SCAN-D4, B2GP-PLYP-D3(BJ) and CCSD(T).", "Of the thresholds given, the lowest whose ion keeps its own bonds is e⁻ + VHEt3 → VHEt2 + C2H5⁺ + 2 e⁻, at 9.72 eV.", "In ωB97M-V the lowest dissociative attachment here is e⁻ + VHEt3 → VHEt2⁻ (rearranged) + C2H5, at 0.78 eV. It's the lowest in the other methods too.", "Of the thresholds given, the lowest whose ion keeps its own bonds is e⁻ + VHEt3 → VEt3 + H⁻, at 1.35 eV."]}, "structures": [{"species": "VHEt3", "spin": "doublet", "⟨S²⟩_in_ωB97M-V": 0.77, "in_ωB97X-D3(BJ)": {"parts": [{"part": "V", "count": 1, "Hirshfeld_charge_e": 0.38, "Hirshfeld_spin": 1.04}, {"part": "H", "count": 1, "distances_Å": {"V–H": 1.666}, "Hirshfeld_charge_e": -0.16, "Hirshfeld_spin": -0.01}, {"part": "Et", "count": 1, "distances_Å": {"V–C": 2.006}, "Hirshfeld_charge_e": -0.1, "Hirshfeld_spin": -0.01}, {"part": "Et", "count": 2, "distances_Å": {"V–C": 1.984}, "Hirshfeld_charge_e": -0.07, "Hirshfeld_spin": -0.01}], "angles_degrees": {"C–V–C": [98, 111, 112], "C–V–H": [110, 112, 114]}, "zero_point_energy_eV": 5.377, "atoms_Å": "V 0.000 0.000 0.000; H -1.136 0.284 1.185; C -1.620 -1.436 -2.061; C -0.500 -1.642 -1.039; H -1.335 -0.697 -2.828; H -2.543 -1.070 -1.581; H -1.882 -2.368 -2.592; H -0.759 -2.424 -0.298; H 0.447 -1.960 -1.520; C 1.150 1.426 -2.406; C 0.231 1.565 -1.197; H 2.207 1.431 -2.094; H 0.973 0.481 -2.945; H 1.018 2.245 -3.134; H 0.429 2.476 -0.606; H -0.845 1.596 -1.494; C 2.318 1.127 1.494; C 1.857 -0.082 0.688; H 3.177 0.898 2.148; H 2.620 1.948 0.824; H 1.513 1.512 2.144; H 1.637 -0.958 1.346; H 2.590 -0.413 -0.067"}}, {"species": "VHEt3⁺", "spin": "triplet", "⟨S²⟩_in_ωB97M-V": 2.06, "spins_relaxed": ["singlet", "triplet"], "starts_relaxed": {"by the learned potential": 35, "by DFT": 5}, "in_ωB97X-D3(BJ)": {"parts": [{"part": "V", "count": 1, "Hirshfeld_charge_e": 0.38, "Hirshfeld_spin": 1.94}, {"part": "H", "count": 1, "distances_Å": {"V–H": 2.072}, "Hirshfeld_charge_e": 0.08, "Hirshfeld_spin": 0.01}, {"part": "Et", "count": 1, "distances_Å": {"V–C": 2.522}, "Hirshfeld_charge_e": 0.37, "Hirshfeld_spin": 0.06}, {"part": "Et", "count": 2, "distances_Å": {"V–C": 2.014}, "Hirshfeld_charge_e": 0.09, "Hirshfeld_spin": -0.01}], "angles_degrees": {"C–V–C": [104, 125, 126], "C–V–H": [26, 98, 117]}, "zero_point_energy_eV": 5.596, "atoms_Å": "V 0.000 0.000 0.000; H -1.487 -1.383 0.412; C -0.386 -1.605 -1.564; C -1.389 -2.047 -0.490; H 0.676 -1.594 -1.205; H -0.645 -0.626 -2.032; H -0.358 -2.309 -2.406; H -2.407 -2.087 -0.898; H -1.122 -3.032 -0.081; C 0.890 2.092 -0.615; C -0.581 1.901 -0.321; H 1.406 2.738 0.108; H 1.494 1.115 -0.533; H 1.126 2.422 -1.637; H -0.990 2.568 0.447; H -1.223 1.919 -1.219; C 0.509 0.226 2.269; C 1.352 -0.626 1.360; H -0.005 -0.319 3.074; H 1.028 1.100 2.686; H -0.372 0.735 1.718; H 1.281 -1.707 1.556; H 2.401 -0.317 1.268"}}, {"species": "VHEt3⁻", "spin": "triplet", "⟨S²⟩_in_ωB97M-V": 2.02, "spins_relaxed": ["singlet", "triplet"], "starts_relaxed": {"by the learned potential": 35, "by DFT": 4}, "in_ωB97X-D3(BJ)": {"parts": [{"part": "V", "count": 1, "Hirshfeld_charge_e": 0.24, "Hirshfeld_spin": 1.93}, {"part": "H", "count": 1, "distances_Å": {"V–H": 1.76}, "Hirshfeld_charge_e": -0.24, "Hirshfeld_spin": 0.0}, {"part": "Et", "count": 3, "distances_Å": {"V–C": 2.104}, "Hirshfeld_charge_e": -0.34, "Hirshfeld_spin": 0.02}], "angles_degrees": {"C–V–C": [108, 109], "C–V–H": [110, 111]}, "zero_point_energy_eV": 5.293, "atoms_Å": "V 0.000 0.000 0.000; H -1.372 0.022 1.101; C -1.323 -1.530 -2.260; C -0.122 -1.641 -1.311; H -1.235 -0.639 -2.908; H -2.267 -1.411 -1.696; H -1.462 -2.402 -2.933; H -0.192 -2.575 -0.713; H 0.820 -1.721 -1.896; C 1.217 1.781 -2.140; C 0.035 1.754 -1.161; H 2.181 1.708 -1.603; H 1.182 0.917 -2.830; H 1.273 2.692 -2.773; H 0.078 2.635 -0.485; H -0.923 1.841 -1.715; C 2.058 1.158 1.903; C 1.811 -0.106 1.067; H 2.973 1.124 2.530; H 2.149 2.049 1.255; H 1.211 1.356 2.587; H 1.787 -1.001 1.725; H 2.652 -0.266 0.360"}}], "notes_on_the_results": {"doubts": ["ωB97M-V is 0.37 eV from CCSD(T) for e⁻ + VHEt3 → VHEt2⁺ (rearranged) + C2H5 + 2 e⁻ (and over 0.35 eV for 2 more thresholds), so the main value is unsure.", "CCSD(T) is unsure, since its triples move it by 0.65 eV for e⁻ + VHEt3 → VHEt2⁻ (rearranged) + C2H5 (and over 0.6 eV for 1 more threshold).", "In the reference determinant of B2GP-PLYP-D3(BJ), VEt3⁺ is a mixture of spins (⟨S²⟩ is 0.96, against 0.75 for a pure doublet), which makes B2GP-PLYP-D3(BJ) less sure.", "The methods disagree on the spin of VHEt2⁺: the doublet is lower in r²SCAN-D4, by up to 0.05 eV. The relaxed VHEt2⁺ is taken as the quartet in every method.", "In the reference determinant of B2GP-PLYP-D3(BJ), VHEt3 at the anion's structure is a mixture of spins (⟨S²⟩ is 1.00, against 0.75 for a pure doublet), which makes B2GP-PLYP-D3(BJ) less sure."]}, "run_times": ["ωB97X-D3(BJ) relaxations of a neutral species, with its vibrations, and its single points in four functionals and with spin–orbit coupling, and its ions at that structure, its Hartree–Fock orbitals and its dipole in small fields, in PySCF, 3 runs (16 to 23 atoms): 659 to 2,085 s each on 8 vCPUs (AMD EPYC, Intel Xeon).", "CCSD(T) in a quadruple-zeta basis, in PySCF, 10 runs (22 to 23 atoms): 1,091 to 18,001 s each on 32 vCPUs (AMD EPYC, Intel Xeon).", "search over the ions' shapes, conformers and spins, with the learned potential OrbMol-v2, 4 runs (7 to 23 atoms): 40 to 238 s each on 4 vCPUs (AMD EPYC).", "ωB97X-D3(BJ) relaxations of a cation, with its vibrations, and its single points in four functionals and with spin–orbit coupling, in PySCF, 3 runs (16 to 23 atoms): 708 to 1,832 s each on 8 vCPUs (AMD EPYC, Intel Xeon).", "ωB97X-D3(BJ) relaxations of an anion, with its vibrations, and its single points in four functionals and with spin–orbit coupling, in PySCF, 3 runs (16 to 23 atoms): 1,000 to 2,324 s each on 8 vCPUs (AMD EPYC, Intel Xeon).", "CCSD(T) in a quadruple-zeta basis, in PySCF, with no result as it passed its time limit: 21,604 s on 32 vCPUs (Intel Xeon).", "CCSD(T) in a quadruple-zeta basis, in PySCF (23 atoms): 10,391 s on 60 vCPUs (AMD EPYC).", "ωB97X-D3(BJ) relaxations of a neutral species, with its vibrations, and its single points in four functionals and with spin–orbit coupling, and its ions at that structure, its Hartree–Fock orbitals and its dipole in small fields, in PySCF, 2 runs (1 to 7 atoms): 6 to 108 s each on 4 vCPUs (AMD EPYC).", "CCSD(T) in a quadruple-zeta basis, in PySCF, 6 runs (1 to 7 atoms): 4 to 39 s each on 4 vCPUs (AMD EPYC).", "ωB97X-D3(BJ) relaxations of a cation, with its vibrations, and its single points in four functionals and with spin–orbit coupling, in PySCF, 2 runs (1 to 7 atoms): 4 to 83 s each on 4 vCPUs (AMD EPYC).", "ωB97X-D3(BJ) relaxations of an anion, with its vibrations, and its single points in four functionals and with spin–orbit coupling, in PySCF, 2 runs (1 to 7 atoms): 4 to 101 s each on 4 vCPUs (AMD EPYC, Intel Xeon).", "search over shapes, conformers and spins, with the learned potential OrbMol-v2 (16 atoms): 99 s on 4 vCPUs (AMD EPYC).", "CCSD(T) in a quadruple-zeta basis, in PySCF, 5 runs (16 atoms): 1,704 to 4,295 s each on 16 vCPUs (AMD EPYC)."]}